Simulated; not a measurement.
{"formula": "Sc5Co2In2Ga", "space_group": "P4/mbm", "property": "magnetic ground state among collinear orders", "method": {"name": "r²SCAN", "program": "dft", "known_error": "On metals of V to Ni other than oxides and halides in our tests, it told rightly whether a magnet has a net moment or is an antiferromagnet in 82 of 96, made strong magnets' net moments 14% too large on average, and gave moments to 13 of 22 that have no magnetic order. Its competing phases and elements may have used any of our builds. Put on one zero, their energies agreed within 0.13 meV per atom in nine of ten, but about one magnetic run in fifty ended in another state."}, "notes": ["The moments are spins alone, and a site's is that within a sphere whose radius is about 0.4 of its atom's shortest bond.", "A label such as Sc1 counts that element's sites, in the structure's order.", "r²SCAN puts the magnetic metals Cr, Fe and Co too low in energy beside many of their compounds, so one that has been made can seem unstable, most of all where that element is among its competing phases.", "Plain r²SCAN's moments in the antiferromagnetic metals that we tested were about right where the measured ones are large, but 1 to 2 μB too high where those are about 2 μB or less. Plain r²SCAN also gives moments, small or large, to many metals that have no magnetic order."], "caution": "Some of these results are doubtful; see the notes after them.", "values": {"magnetic_order": "antiferromagnetic", "kind_of_order_is_decided_in_this_method": false, "net_moment_μB_per_formula_unit": 0.0, "site_moments_μB": {"Sc1": [0.12, -0.12], "Sc2": [0.12, -0.12], "Co": [0.74, -0.74]}, "list_of_orders": [{"order": "the ground state's order (spins opposed in none of the Co–Co pairs at 4.05 Å and all at 6.08 Å)", "energy_meV_per_magnetic_atom": -0.7}, {"order": "parallel spins on Co", "energy_meV_per_magnetic_atom": 0}, {"order": "spins opposed in none of the Co–Co pairs at 4.05 Å and half at 6.08 Å", "energy_meV_per_magnetic_atom": 1.2}, {"order": "spins opposed in half of the Co–Co pairs at 4.05 Å and half at 6.08 Å", "energy_meV_per_magnetic_atom": 1.4}]}, "structure": {"cell": {"a": 10.982, "c": 3.227}, "sites": [["Sc", "2c", 0, 0.5, 0.5], ["Sc", "8j", 0.073, 0.2047, 0.5], ["Co", "4g", 0.3694, 0.8694, 0], ["In", "4g", 0.173, 0.673, 0], ["Ga", "2a", 0, 0, 0]], "relaxed_in": "r²SCAN", "starting_structure": "a calculated one from the Alexandria database"}, "ground_state": {"method": "r²SCAN", "program": "dft", "energy_above_hull_meV_per_atom": 119}, "notes_on_the_results": {"notes": ["By their coarse meshes of k-points, the list's energies can be several meV off.", "The magnetic order is undecided, since the lowest states are too close to rank with confidence. The values are for one of them. Spins are parallel out to 5.18 Å, and opposed in all of the Co–Co pairs at 6.09 Å and in none at 6.45 Å. The spins form (100) layers 2.6 to 2.9 Å apart, two up and two down.", "This is the lowest state found from ten collinear starts. The list's distances and energies, per Co, are from rougher runs with fewer k-points, on the structure relaxed from parallel spins. With the two compared states relaxed and with the full k-points, this state lies 0.8 meV per Co below the state whose large Co spins are parallel. The list leaves out further states, from +3.4 up."]}}